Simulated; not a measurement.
{"formula": "C12H14ClN5O2S", "space_group": "P-1", "property": "effective masses", "method": {"name": "r²SCAN+rVV10 without spin–orbit coupling or phonons, as the bare bands' conductivity masses, averaged over each edge's carriers at 300 K", "program": "The DFT code and BoltzTraP2 26.3.1"}, "notes": ["A carrier's mass is the harmonic mean over directions.", "The distance to the next band is the least at one k-point, among the states within 0.1 eV of the edge.", "Coordinates of k are in the reciprocal axes of the conventional cell.", "The remaining notes are on the crystal's structure and ground state.", "In a crystal of molecules, the gap in r²SCAN+rVV10 was typically 35 to 45% narrower than by G₀W₀ in our tests."], "values": {"electron_mass_mₑ": 3.2, "electron_masses_by_direction_mₑ": {"at 27° from [110]": 1.9, "at 8° from [10−1]": 3.6, "at 22° from [1−11]": 8.9}, "electron_density_of_states_mass_mₑ": 3.2, "effective_density_of_conduction_states_at_300_K_per_cm3": 1.5e+20, "conduction_bottom_at": "zone-boundary point k = (0.5, 0, −0.5)", "distance_to_the_next_conduction_band_eV": 0.02, "hole_mass_mₑ": 9.4, "hole_masses_by_direction_mₑ": {"at 16° from [111]": 5.1, "at 13° from [1−10]": 13, "at 25° from [11−1]": 21}, "hole_density_of_states_mass_mₑ": 9.2, "effective_density_of_valence_states_at_300_K_per_cm3": 7e+20, "valence_top_at": "near k = (−0.34, 0.02, 0.16)", "distance_to_the_next_valence_band_eV": 0.0}, "structure": {"cell": {"a": 7.198, "b": 8.826, "c": 11.398, "alpha": 89.1, "beta": 96.47, "gamma": 102.86}, "sites": [["C", "2i", 0.1134, 0.4777, 0.2926], ["C", "2i", 0.1674, 0.2299, 0.3834], ["C", "2i", 0.1947, 0.1194, 0.2136], ["C", "2i", 0.226, -0.0008, 0.1331], ["C", "2i", 0.2446, 0.0359, 0.8181], ["C", "2i", 0.2575, 0.9733, 0.9312], ["C", "2i", 0.3054, 0.5961, 0.3164], ["C", "2i", 0.2757, 0.9538, 0.7226], ["C", "2i", 0.304, 0.829, 0.9484], ["C", "2i", 0.3211, 0.8096, 0.7406], ["C", "2i", 0.3365, 0.7467, 0.8524], ["C", "2i", 0.4268, 0.5989, 0.2231], ["H", "2i", 0.0276, 0.4858, 0.3643], ["H", "2i", 0.0899, 0.3286, 0.0084], ["H", "2i", 0.0364, 0.4998, 0.2084], ["H", "2i", 0.1143, 0.8919, 0.1363], ["H", "2i", 0.1226, 0.9099, 0.4265], ["H", "2i", 0.2224, 0.3717, 0.9126], ["H", "2i", 0.2091, 0.1485, 0.8063], ["H", "2i", 0.2791, 0.7126, 0.3263], ["H", "2i", 0.3448, 1.0103, 0.4586], ["H", "2i", 0.2625, 0.0034, 0.6355], ["H", "2i", 0.3149, 0.7773, 0.0347], ["H", "2i", 0.3655, 0.9719, 0.162], ["H", "2i", 0.3846, 0.5692, 0.399], ["H", "2i", 0.374, 0.6352, 0.8661], ["O", "2i", 0.0887, 0.3567, 0.9258], ["O", "2i", 0.2213, 0.062, 0.0185], ["N", "2i", 0.1416, 0.3208, 0.2896], ["N", "2i", 0.1592, 0.2543, 0.1845], ["N", "2i", 0.1989, 0.0987, 0.3325], ["N", "2i", 0.2424, 0.9693, 0.3906], ["N", "2i", 0.5227, 0.6007, 0.1483], ["S", "2i", 0.1725, 0.2671, 0.5273], ["Cl", "2i", 0.357, 0.7063, 0.6187]], "relaxed_in": "r²SCAN+rVV10", "starting_structure": "a measured one from the Crystallography Open Database"}, "ground_state": {"method": "r²SCAN+rVV10", "program": "dft", "energy_above_hull_meV_per_atom": 296, "magnetic_order": "none"}, "notes_on_the_results": {"notes": ["The remaining notes are on the crystal's structure and ground state.", "Its volume ends 7% smaller than in the measured structure from which it began. The calculation leaves out thermal and zero-point expansion."], "on_the_method": {"known_error": "We have no test on crystals of molecules or on bands as narrow as its electrons' and holes', whose masses depend strongly on the functional, and whose real carriers often hop as small polarons."}}, "run_times": {"this_property": ["r²SCAN+rVV10 single point with band energies, 6 runs (70 atoms, 18 k-points): from 20 s (bands at 1 k-point) to 2.9 min (bands at 320 k-points) on 16 vCPUs (Intel Xeon), summing to 10 min.", "BoltzTraP2, band interpolation and Boltzmann transport (70 atoms, 8 bands, 552 irreducible k-points): 4 s on 4 vCPUs (AMD EPYC).", "Together these used 2.7 vCPU-hours."]}}